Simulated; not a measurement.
{"formula": "Ca2YRh", "space_group": "Amm2", "property": "plasma frequency and Fermi velocity", "method": {"name": "r²SCAN+rVV10", "program": "The DFT code and BoltzTraP2 26.3.1", "known_error": "In our tests on 28 metals, its plasma frequencies missed the measured ones by 13% in the median and were mostly too high, most of all in the magnets Fe and FeSn, at 1.7 and 2.6 times the measured."}, "notes": ["BoltzTraP2 interpolated the bands from 280 irreducible k-points. The sums over the Fermi surface are at 300 K, without spin–orbit coupling. The plasma frequency is Drude's, unscreened. All electrons are taken to have one mean free path λ, which isn't calculated. Correlations that make electrons heavier are left out."], "structure": {"cell": {"a": 3.707, "b": 4.061, "c": 16.532}, "sites": [["Ca", "2a", 0, 0, 0], ["Ca", "2b", 0.5, 0, 0.3244], ["Y", "2a", 0, 0, 0.6752], ["Rh", "2b", 0.5, 0, 0.145]], "relaxed_in": "r²SCAN+rVV10", "starting_structure": "a calculated one from the Alexandria database"}, "values": {"plasma_frequency_eV": 3.06, "rms_fermi_velocity_1e5_m_per_s": 4.46, "resistivity_times_mean_free_path_1e-16_ohm_m2": 25.1, "lowest_plasma_frequency_eV": 2.64, "highest_plasma_frequency_eV": 3.28, "resistivity_times_mean_free_path_along_best_axis_1e-16_ohm_m2": 22.5, "resistivity_times_mean_free_path_along_worst_axis_1e-16_ohm_m2": 31.6}, "ground_state": {"method": "r²SCAN+rVV10", "program": "dft", "energy_above_hull_meV_per_atom": 122, "magnetic_order": "none"}, "notes_on_the_results": {"notes": ["The plasma frequency is 3.28 eV along b, 3.22 along a and 2.64 along c, with a root mean square of 3.06. On their own k-mesh, these sums have 0.56 states per eV and atom at the Fermi level.", "The resistivity times λ is 22.5 × 10⁻¹⁶ Ω m² along b, 22.9 along a and 31.6 along c, with a harmonic mean of 25.1."]}, "run_times": {"this_property": ["r²SCAN+rVV10 single point with band energies (4 atoms, 360 k-points, bands at 110 k-points): 24 s on 4 vCPUs (Intel Xeon).", "r²SCAN+rVV10 single point with band energies, 2 runs (4 atoms, 360 k-points): 7 s (bands at 320 k-points) and 18 s (bands at 280 k-points) on 16 vCPUs.", "BoltzTraP2, band interpolation and Boltzmann transport, 2 runs (4 atoms, 4 bands): 3 s (110 irreducible k-points) and 3 s (280 irreducible k-points) on 4 vCPUs (AMD EPYC).", "Together these used 8.7 vCPU-minutes."]}}